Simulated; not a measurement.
{"formula": "CaMg2Cu2Sn2", "space_group": "R-3m", "property": "electric field gradients and quadrupole couplings", "method": {"name": "r²SCAN", "program": "dft", "known_error": "In our tests on 74 crystals, 83 quadrupole couplings of various elements lay typically 10% from the measured ones, and within 25% four times in five, though small ones can be far off."}, "notes": ["The gradients are for atoms at rest. Vzz is the tensor's principal value of largest size. A coupling is the size of eQVzz/h, for the isotope's tabulated quadrupole moment Q (Stone, IAEA, INDC(NDS)-0833, 2021).", "Spin–orbit coupling is left out, which can move the gradients at and beside Sn. In our tests it moved some heavy elements' by next to nothing, and Bi's in Bi₂Se₃ by over half."], "caution": "Some of these results are doubtful; see the notes after them.", "structure": {"cell": {"a": 4.483, "c": 25.717}, "sites": [["Ca", "3a", 0, 0, 0], ["Mg", "6c", 0, 0, 0.1354], ["Cu", "6c", 0, 0, 0.4286], ["Sn", "6c", 0, 0, 0.2543]], "relaxed_in": "r²SCAN", "starting_structure": "a calculated one from the Alexandria database"}, "values": {"sites": {"Ca": {"Vzz_1e21_V_per_m2": -0.06, "asymmetry": 0.0, "isotope": "43Ca", "quadrupole_coupling_size_MHz": 0.058, "highest_NQR_line_MHz": 0.012}, "Mg": {"Vzz_1e21_V_per_m2": 0.5, "asymmetry": 0.0, "isotope": "25Mg", "quadrupole_coupling_size_MHz": 2.39, "highest_NQR_line_MHz": 0.717}, "Cu": {"Vzz_1e21_V_per_m2": 3.54, "asymmetry": 0.0, "Vzz_axis": "along c", "isotope": "63Cu", "quadrupole_coupling_size_MHz": 18.8, "highest_NQR_line_MHz": 9.41}, "Sn": {"Vzz_1e21_V_per_m2": 3.85, "asymmetry": 0.0}}}, "ground_state": {"method": "r²SCAN", "program": "dft", "energy_above_hull_meV_per_atom": 58, "magnetic_order": "none"}, "notes_on_the_results": {"notes": ["By Löwdin's projections, Cu's d orbitals hold 9.81 electrons, and dxy + dx²−y² − (dxz + dyz)/2 − dz² is −0.06, with z along the axis of Vzz. These counts move charge from anions to cations, so they compare only between sites with like neighbours, and to about 0.03 electron. A positive imbalance makes Vzz more positive, but uneven p orbitals, which aren't counted, often outweigh it.", "At Ca, Mg and Sn, a coarser mesh of k-points may change the gradient by up to a quarter, or by 0.04 × 10²¹ V/m² where it is small."]}, "run_times": {"this_property": ["r²SCAN single point with electric field gradients (7 atoms, 2,916 k-points): 15 s on 16 vCPUs (AMD EPYC).", "r²SCAN single point with electric field gradients (7 atoms, 1,372 k-points): 21 s on 4 vCPUs (Intel Xeon).", "r²SCAN single point (7 atoms, 722 k-points): 25 s on 4 vCPUs (Intel Xeon).", "Together these used 7.1 vCPU-minutes."]}}